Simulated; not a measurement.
{"material": "Cr(110) on Nb₂O₅(111) (B-type pentoxide structure)", "family": "metal films on oxides and halides", "design": {"metal": "Cr(110)", "substrate": "Nb2O5(111)"}, "interface": "Cr(110) on Nb₂O₅(111) (B-type pentoxide structure)", "metal_structure": "bcc", "model": "A clean film on a clean face, at 0 K. It is strained to a common cell with at least six of its atoms to a layer, and never to a smaller one or a multiple of that, even where the two lattices match, so it usually meets the face at many different sites. The work of adhesion is the work to part them, or twice the metal's surface energy if that is less. The contact angle follows from it by the Young–Dupré equation.", "method": "r²SCAN+rVV10 with PAW at 450 eV, in our DFT code. The learned potential PET-MAD searched for the face's reconstruction and the film's placing, and DFT relaxed the lowest that it found, with the ceramic's lower half held and the film's outer layers rigid. There is no dipole correction. Each material's crystal and surface energy, and an insulator's band edges, were calculated once beforehand, and aren't among this design's timed runs.", "check_against_measurements": {"summary": "The work of adhesion was compared with published wetting, mostly read at second hand (Harding 1970, Ogino 1973, Li 1992, Gladkikh 2015, and others). Nearly all is of liquid drops, whose works were divided by 0.78, the median ratio of the liquids' measured tensions to the calculated surface energies. On 46 pairs, changes were 0.73 J/m² off, against 0.84 for predicting none, but changes of substrate alone were no better than predicting none, and Fe, Co and Ni on silica came out about 1 J/m² too low. So the least change is supported only for a change of metal. A single contact angle, fitted to all pairs, does better, at 0.60. Pairs that reacted in the laboratory were left out, though some are allowed here, such as Ti on MgO. The angle was not scored, and the height and the barrier are unchecked. Three pairs that were found later, on Y₂O₃ and BaTiO₃, were missed by 0.4 to 0.6 J/m², and leave those figures nearly as they are. Only 16 of the listed crystals were compared, so the rest are unchecked, as are films of Sb, Bi and compounds.", "properties": {"work of adhesion": {"bar": "missed, with an error in a change of 0.73 J/m² where at most 0.45 was allowed, and 73% of signs right where 80% were needed", "least_change_taken_as_resolved": "0.8 J/m²"}}, "failed": {"a work of adhesion's change between two substrates": "an error in a change of 0.68 J/m², against a bar of 0.45 and 0.60 for predicting no change"}}, "warnings": ["A barrier below about 1 eV may be no barrier at all, since r²SCAN's Fermi level stops near its own conduction edge, which lies up to 0.8 eV below HSE06's.", "This method makes chromium far too magnetic, with 2.4 to 2.8 μB inside test films and a lattice constant of 2.945 Å in our DFT code, and 2.7 μB and 2.950 Å for the crystal in VASP, against a measured 0.62 μB and 2.884 Å (as quoted by Harris-Lee et al. 2021, arXiv:2103.02532). Held nonmagnetic, in cells of other strains, its surface energy was a quarter higher, and its work to part about 0.1 J/m² higher on three oxides and 1.0 higher on one nitride. So its values needn't be real chromium's.", "The pair was screened for reactions by a potential with no spin, which can miss this metal's.", "There is no Hubbard U, and no spin unless the metal is a magnet, so electrons that pass to the oxide's cations are poorly described."], "work_of_adhesion_J_per_m2": 2.05, "work_to_part_J_per_m2": 2.05, "work_to_part_before_sides_relax_J_per_m2": 3.44, "work_to_part_by_PET_MAD_J_per_m2": 2.17, "contact_angle_degrees": 110, "metal_surface_energy_J_per_m2": 3.13, "ceramic_surface_energy_mean_of_both_faces_J_per_m2": 0.99, "first_layer_above_highest_ceramic_atom_angstrom": 1.3, "first_layer_to_nearest_ceramic_atom": {"Cr–O": {"least_angstrom": 1.97, "mean_angstrom": 2.06}, "Cr–Nb": {"least_angstrom": 2.72, "mean_angstrom": 3.09}}, "in_the_top_angstrom_of_a_cell_of_the_bare_face": "5 O and 2 Nb", "area_angstrom2": 100.8, "film_principal_strains": [0.0649, -0.0357], "angle_as_laid_between_film_shortest_in_plane_bond_and_face_shortest_repeat_degrees": 20.1, "k_mesh": [3, 3, 1], "electron_barrier_with_HSE06_edges_eV": 0.38, "ceramic_HSE06_gap_on_its_mesh_eV": 4.18, "barrier_range_over_the_middle_atoms_eV": 0.57, "barrier_definition": "The bulk's HSE06 conduction edge, lined up on the electrostatic potential at the slab's middle atoms, less the slab's r²SCAN+rVV10 Fermi level. The range is the span of those atoms' line-ups. That span is between single sites of a thin, relaxed slab, and isn't the mean's error. In 173 test designs the innermost atoms alone moved the mean by at most about 0.25 eV.", "bulk_HSE06_and_r2SCAN_edges_seconds_on_16_CPUs": 34, "crystals": ["Nb₂O₅ is indexed in C2/c, with a = 12.775 Å, b = 4.868 Å, c = 5.549 Å, β = 105.1°, as DFT relaxed it. It started from the Crystallography Open Database's entry 1528678, which PET-MAD relaxed first."], "structure_relaxed_by_PET_MAD": {"cell_angstrom": [[6.449, 7.371, 0.0], [-7.221, 7.371, 0.0], [0.0, 0.0, 27.595]], "elements": ["O", "O", "O", "O", "O", "O", "O", "O", "Nb", "Nb", "Nb", "Nb", "O", "O", "O", "O", "Nb", "Nb", "Nb", "Nb", "O", "O", "O", "O", "O", "O", "O", "O", "O", "O", "O", "O", "O", "O", "O", "O", "Nb", "Nb", "Nb", "Nb", "O", "O", "O", "O", "Nb", "Nb", "Nb", "Nb", "O", "O", "O", "O", "O", "O", "O", "O", "O", "O", "O", "O", "O", "O", "O", "O", "Nb", "Nb", "Nb", "Nb", "O", "O", "O", "O", "Nb", "Nb", "Nb", "Nb", "O", "O", "O", "O", "O", "O", "O", "O", "Cr", "Cr", "Cr", "Cr", "Cr", "Cr", "Cr", "Cr", "Cr", "Cr", "Cr", "Cr", "Cr", "Cr", "Cr", "Cr", "Cr", "Cr", "Cr", "Cr", "Cr", "Cr", "Cr", "Cr", "Cr", "Cr", "Cr", "Cr", "Cr", "Cr", "Cr", "Cr", "Cr", "Cr", "Cr", "Cr", "Cr", "Cr", "Cr", "Cr", "Cr", "Cr", "Cr", "Cr", "Cr", "Cr", "Cr", "Cr", "Cr", "Cr", "Cr", "Cr", "Cr", "Cr", "Cr", "Cr", "Cr", "Cr", "Cr", "Cr", "Cr", "Cr", "Cr", "Cr"], "positions_angstrom": [[-4.644, 8.405, 5.5], [2.191, 8.405, 5.5], [-0.003, 7.089, 5.932], [-6.838, 7.089, 5.932], [0.567, 2.934, 6.226], [0.181, 10.305, 6.226], [-2.774, 10.184, 6.386], [-2.388, 2.813, 6.386], [-4.763, 10.003, 6.434], [2.073, 10.003, 6.434], [2.106, 6.618, 6.453], [-4.729, 6.618, 6.453], [2.406, 4.895, 5.97], [-4.43, 4.895, 5.97], [-1.462, 12.39, 7.196], [-1.076, 5.018, 7.196], [-1.288, 10.582, 7.415], [-0.902, 3.211, 7.415], [5.808, 6.946, 7.417], [-1.027, 6.946, 7.417], [3.912, 7.046, 7.075], [-2.923, 7.046, 7.075], [1.11, 6.429, 7.998], [-5.725, 6.429, 7.998], [-4.891, 9.398, 8.12], [1.944, 9.398, 8.12], [-0.643, 8.69, 8.31], [-0.257, 1.318, 8.31], [0.539, 3.811, 9.027], [0.153, 11.182, 9.027], [-2.437, 10.53, 9.089], [-2.051, 3.158, 9.089], [-1.478, 13.545, 9.51], [-1.092, 6.174, 9.51], [2.858, 5.498, 9.834], [-3.977, 5.498, 9.834], [0.945, 5.501, 9.843], [0.559, 12.872, 9.843], [1.108, 1.869, 9.9], [0.722, 9.241, 9.9], [-5.772, 7.511, 10.266], [1.063, 7.511, 10.266], [-2.896, 8.11, 10.394], [3.94, 8.11, 10.394], [4.249, 6.356, 10.772], [-2.586, 6.356, 10.772], [-2.795, 10.062, 10.774], [-2.409, 2.691, 10.774], [-4.698, 10.105, 10.874], [2.137, 10.105, 10.874], [-0.737, 9.511, 11.177], [-0.351, 2.139, 11.177], [0.671, 5.061, 11.665], [0.285, 12.433, 11.665], [-2.335, 11.778, 11.728], [-1.949, 4.407, 11.728], [5.655, 6.895, 12.368], [-1.18, 6.895, 12.368], [3.139, 6.387, 12.426], [-3.696, 6.387, 12.426], [-2.704, 9.227, 12.829], [4.131, 9.227, 12.829], [-5.761, 8.384, 13.029], [1.074, 8.384, 13.029], [-0.808, 8.614, 13.05], [-0.422, 1.243, 13.05], [-0.967, 12.305, 13.146], [-0.581, 4.934, 13.146], [-0.588, 10.611, 13.733], [-0.202, 3.24, 13.733], [-4.49, 10.964, 14.006], [2.346, 10.964, 14.006], [-4.283, 9.058, 13.938], [2.553, 9.058, 13.938], [2.741, 5.492, 14.038], [-4.095, 5.492, 14.038], [0.78, 5.796, 14.434], [0.394, 13.168, 14.434], [-2.376, 12.657, 14.585], [-1.99, 5.286, 14.585], [-0.967, 8.346, 15.006], [5.869, 8.346, 15.006], [-3.564, 7.475, 14.976], [3.271, 7.475, 14.976], [-2.823, 16.094, 16.254], [-2.154, 18.948, 16.238], [-6.435, 19.87, 16.343], [-1.125, 21.641, 16.204], [-5.666, 22.647, 16.356], [-0.526, 24.302, 16.164], [2.123, 18.011, 16.143], [3.043, 20.722, 16.223], [-0.739, 14.27, 16.204], [-0.14, 16.931, 16.164], [-4.712, 18.011, 16.143], [0.401, 19.87, 16.343], [-3.792, 20.722, 16.223], [1.169, 22.647, 16.356], [-3.209, 23.465, 16.254], [-2.54, 26.32, 16.238], [-0.61, 15.656, 18.089], [0.066, 18.414, 18.081], [-4.249, 19.359, 18.1], [0.814, 21.184, 18.156], [-3.486, 22.152, 18.142], [1.495, 24.006, 18.113], [-2.872, 24.905, 18.025], [-2.106, 27.637, 18.071], [3.349, 22.152, 18.142], [-2.486, 17.534, 18.025], [-0.32, 25.785, 18.081], [-1.72, 20.265, 18.071], [-6.021, 21.184, 18.156], [-0.996, 23.028, 18.089], [-5.341, 24.006, 18.113], [2.586, 19.359, 18.1], [-2.787, 16.137, 20.013], [-2.077, 18.901, 20.013], [-6.397, 19.822, 20.013], [-1.367, 21.665, 20.013], [-5.688, 22.587, 20.013], [-0.658, 24.43, 20.013], [2.243, 17.98, 20.013], [2.953, 20.744, 20.013], [-0.981, 14.294, 20.013], [-0.272, 17.058, 20.013], [-4.592, 17.98, 20.013], [0.438, 19.822, 20.013], [-3.882, 20.744, 20.013], [1.148, 22.587, 20.013], [-3.173, 23.508, 20.013], [-2.463, 26.272, 20.013], [-0.626, 15.676, 22.095], [0.083, 18.44, 22.095], [-4.237, 19.362, 22.095], [0.793, 21.205, 22.095], [-3.527, 22.126, 22.095], [1.503, 23.969, 22.095], [-2.818, 24.89, 22.095], [-2.108, 27.655, 22.095], [3.308, 22.126, 22.095], [-2.432, 17.519, 22.095], [-0.303, 25.812, 22.095], [-1.722, 20.283, 22.095], [-6.042, 21.205, 22.095], [-1.012, 23.047, 22.095], [-5.333, 23.969, 22.095], [2.598, 19.362, 22.095]]}, "structure_relaxed_by_DFT": {"cell_angstrom": [[6.449, 7.371, 0.0], [-7.221, 7.371, 0.0], [0.0, 0.0, 27.595]], "elements": ["O", "O", "O", "O", "O", "O", "O", "O", "Nb", "Nb", "Nb", "Nb", "O", "O", "O", "O", "Nb", "Nb", "Nb", "Nb", "O", "O", "O", "O", "O", "O", "O", "O", "O", "O", "O", "O", "O", "O", "O", "O", "Nb", "Nb", "Nb", "Nb", "O", "O", "O", "O", "Nb", "Nb", "Nb", "Nb", "O", "O", "O", "O", "O", "O", "O", "O", "O", "O", "O", "O", "O", "O", "O", "O", "Nb", "Nb", "Nb", "Nb", "O", "O", "O", "O", "Nb", "Nb", "Nb", "Nb", "O", "O", "O", "O", "O", "O", "O", "O", "Cr", "Cr", "Cr", "Cr", "Cr", "Cr", "Cr", "Cr", "Cr", "Cr", "Cr", "Cr", "Cr", "Cr", "Cr", "Cr", "Cr", "Cr", "Cr", "Cr", "Cr", "Cr", "Cr", "Cr", "Cr", "Cr", "Cr", "Cr", "Cr", "Cr", "Cr", "Cr", "Cr", "Cr", "Cr", "Cr", "Cr", "Cr", "Cr", "Cr", "Cr", "Cr", "Cr", "Cr", "Cr", "Cr", "Cr", "Cr", "Cr", "Cr", "Cr", "Cr", "Cr", "Cr", "Cr", "Cr", "Cr", "Cr", "Cr", "Cr", "Cr", "Cr", "Cr", "Cr"], "positions_angstrom": [[-4.644, 8.405, 5.5], [2.191, 8.405, 5.5], [-0.003, 7.089, 5.932], [-6.838, 7.089, 5.932], [0.567, 2.934, 6.226], [0.181, 10.305, 6.226], [-2.774, 10.184, 6.386], [-2.388, 2.813, 6.386], [-4.763, 10.003, 6.434], [2.073, 10.003, 6.434], [2.106, 6.618, 6.453], [-4.729, 6.618, 6.453], [2.406, 4.895, 5.97], [-4.43, 4.895, 5.97], [-1.462, 12.39, 7.196], [-1.076, 5.018, 7.196], [-1.288, 10.582, 7.415], [-0.902, 3.211, 7.415], [5.808, 6.946, 7.417], [-1.027, 6.946, 7.417], [3.912, 7.046, 7.075], [-2.923, 7.046, 7.075], [1.11, 6.429, 7.998], [-5.725, 6.429, 7.998], [-4.891, 9.398, 8.12], [1.944, 9.398, 8.12], [-0.643, 8.69, 8.31], [-0.257, 1.318, 8.31], [0.539, 3.811, 9.027], [0.153, 11.182, 9.027], [-2.437, 10.53, 9.089], [-2.051, 3.158, 9.089], [-1.478, 13.545, 9.51], [-1.092, 6.174, 9.51], [2.858, 5.498, 9.834], [-3.977, 5.498, 9.834], [0.945, 5.501, 9.843], [0.559, 12.872, 9.843], [1.108, 1.869, 9.9], [0.722, 9.241, 9.9], [-5.772, 7.511, 10.266], [1.063, 7.511, 10.266], [-2.896, 8.11, 10.394], [3.94, 8.11, 10.394], [4.276, 6.369, 10.771], [-2.56, 6.369, 10.771], [-2.791, 10.092, 10.789], [-2.405, 2.721, 10.789], [-4.713, 10.104, 10.876], [2.122, 10.104, 10.876], [-0.759, 9.482, 11.128], [-0.373, 2.111, 11.128], [0.633, 5.087, 11.633], [0.247, 12.458, 11.633], [-2.405, 11.776, 11.714], [-2.019, 4.405, 11.714], [5.581, 6.882, 12.386], [-1.255, 6.882, 12.386], [3.047, 6.395, 12.394], [-3.788, 6.395, 12.394], [-2.788, 9.207, 12.774], [4.047, 9.207, 12.774], [-5.83, 8.311, 13.106], [1.005, 8.311, 13.106], [-0.841, 8.692, 13.103], [-0.455, 1.32, 13.103], [-0.998, 12.392, 13.176], [-0.612, 5.021, 13.176], [-0.679, 10.605, 13.568], [-0.293, 3.233, 13.568], [-4.642, 10.828, 14.136], [2.193, 10.828, 14.136], [-4.272, 8.941, 13.913], [2.564, 8.941, 13.913], [2.671, 5.377, 13.888], [-4.164, 5.377, 13.888], [0.766, 5.703, 14.526], [0.38, 13.074, 14.526], [-2.575, 12.58, 14.599], [-2.189, 5.209, 14.599], [-1.1, 8.361, 15.022], [5.736, 8.361, 15.022], [-3.824, 7.275, 14.91], [3.011, 7.275, 14.91], [-2.866, 16.137, 16.366], [-2.119, 18.92, 16.268], [-6.405, 19.825, 16.4], [-1.244, 21.676, 16.278], [-5.716, 22.576, 16.478], [-0.661, 24.324, 16.278], [2.176, 17.933, 16.227], [2.957, 20.727, 16.315], [-0.858, 14.304, 16.278], [-0.275, 16.953, 16.278], [-4.659, 17.933, 16.227], [0.43, 19.825, 16.4], [-3.878, 20.727, 16.315], [1.12, 22.576, 16.478], [-3.252, 23.509, 16.366], [-2.505, 26.291, 16.268], [-0.645, 15.646, 18.408], [0.037, 18.402, 18.378], [-4.278, 19.327, 18.388], [0.782, 21.163, 18.433], [-3.527, 22.088, 18.412], [1.479, 23.958, 18.41], [-2.857, 24.863, 18.364], [-2.138, 27.62, 18.38], [3.308, 22.088, 18.412], [-2.471, 17.492, 18.364], [-0.349, 25.773, 18.378], [-1.752, 20.249, 18.38], [-6.054, 21.163, 18.433], [-1.031, 23.018, 18.408], [-5.356, 23.958, 18.41], [2.558, 19.327, 18.388], [-2.814, 16.104, 20.473], [-2.104, 18.869, 20.473], [-6.424, 19.79, 20.473], [-1.394, 21.633, 20.473], [-5.715, 22.554, 20.473], [-0.685, 24.397, 20.473], [2.216, 17.947, 20.473], [2.926, 20.712, 20.473], [-1.008, 14.262, 20.473], [-0.299, 17.026, 20.473], [-4.619, 17.947, 20.473], [0.411, 19.79, 20.473], [-3.91, 20.712, 20.473], [1.12, 22.554, 20.473], [-3.2, 23.476, 20.473], [-2.49, 26.24, 20.473], [-0.654, 15.644, 22.556], [0.056, 18.408, 22.556], [-4.264, 19.329, 22.556], [0.766, 21.172, 22.556], [-3.555, 22.094, 22.556], [1.475, 23.936, 22.556], [-2.845, 24.858, 22.556], [-2.135, 27.622, 22.556], [3.281, 22.094, 22.556], [-2.459, 17.486, 22.556], [-0.33, 25.779, 22.556], [-1.749, 20.251, 22.556], [-6.07, 21.172, 22.556], [-1.04, 23.015, 22.556], [-5.36, 23.936, 22.556], [2.571, 19.329, 22.556]]}, "notes_on_the_results": {"warnings": ["The ceramic itself would cleave for less than the work of adhesion, at 1.97 J/m²."]}, "run_times": ["search of a film's placings with PET-MAD (148 atoms): 154 s on 16 vCPUs (AMD EPYC).", "r²SCAN+rVV10 relaxation of a slab in our DFT code (148 atoms): 1,783 s on 60 vCPUs (AMD EPYC).", "r²SCAN+rVV10 relaxation of a slab in our DFT code, 5 runs (64 to 84 atoms): 71 to 537 s each on 16 vCPUs (AMD EPYC, Intel Xeon).", "r²SCAN+rVV10 levels of a slab in our DFT code (148 atoms): 140 s on 60 vCPUs (AMD EPYC)."]}